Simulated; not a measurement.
{"formula": "GeAt4O12", "space_group": "P-1", "property": "point defect", "of": {"defect": "W on At's site", "site": ["At", "2i", 0.4894, 0.7794, 0.728]}, "method": {"name": "DD-RSH-CAM supercell at one k-point, with the atoms held where r²SCAN left them after a search in PBEsol, and corrected for its size", "program": "VASP 6.6.1, with our DFT code for the band gap and the permittivities, and pydefect 0.10.1 for the correction", "known_error": "Seventeen donors' levels were 0.19 eV from measured ones on average, but the six deeper than 0.1 eV were 0.4 off and the worst 1.7."}, "notes": ["Where W has a partly filled d or f shell, its levels are less sure, since its structures and spins come from semilocal functionals, and a hybrid too can misplace such a shell.", "Each charge's spin was chosen at a k-point that splits degenerate levels, and in PBEsol unless another came close there, so a higher one may be the true one. Only the nearest neighbours are listed, so longer bonds may be left out.", "In our tests on nine oxides of Zn, Cd or main-group metals, DD-RSH-CAM's gap was always wider than the measured one, by 0.7 eV on average. So this gap may be too wide, and levels may lie nearer one edge or both than is given.", "Spin–orbit coupling is left out, though it is strong in the 5d shell of W, so any level or spin that involves that shell is less sure.", "The remaining notes are on the crystal's structure and ground state.", "Nearly all the compounds of At from which the hull is built are copies of like elements' compounds, so a missing competing phase is likelier than usual.", "Spin–orbit coupling, left out unless a result names it, is strong in At. In our r²SCAN tests it raised four astatides' formation energies by 0.2 eV per At atom, lowered KAtF₄'s by as much, and narrowed the astatides' gaps by up to 0.9 eV.", "The gap in r²SCAN is typically 20 to 30% too narrow, by our tests.", "With spin–orbit coupling a gap in r²SCAN is usually too narrow, so it needn't be nearer the real one than the gap without."], "caution": "Some of these results are doubtful; see the notes after them.", "structure": {"cell": {"a": 5.065, "b": 6.019, "c": 8.132, "alpha": 88.39, "beta": 87.1, "gamma": 89.83}, "sites": [["Ge", "1a", 0, 0, 0], ["At", "2i", 0.0113, 0.7181, 0.3345], ["At", "2i", 0.4894, 0.7794, 0.728], ["O", "2i", 0.1593, 0.2391, 0.8773], ["O", "2i", 0.1894, 0.0426, 0.1934], ["O", "2i", 0.179, 0.5712, 0.6087], ["O", "2i", 0.2694, 0.1092, 0.5484], ["O", "2i", 0.2723, 0.8001, 0.9319], ["O", "2i", 0.3437, 0.4954, 0.2167]], "relaxed_in": "r²SCAN", "starting_structure": "a guess, made by putting other elements into another crystal's structure, with its cell estimated from like compounds, by learned potentials and a fit to DFT's volumes"}, "values": {"host_band_gap_eV": 4.1, "stable_charges": [1, -1], "transition_levels": [{"charges": "+1/-1", "above_valence_band_eV": 2.53, "below_conduction_band_eV": 1.57}]}, "ground_state": {"method": "r²SCAN", "program": "our DFT code", "energy_above_hull_meV_per_atom": 58, "magnetic_order": "none"}, "notes_on_the_results": {"notes": ["Charges from +1 to −1 were calculated, in a supercell of 68 atoms whose images lie 10.1 Å apart. There, at one mean-value k-point, away from Γ, VASP relaxed 13 defect structures with PBEsol, and then, with r²SCAN, the best at each charge that the defect held. A relaxation stops, often at its first step in the second functional, once it is predicted to gain under 4 meV more in the first or 8 meV in the second, and that gain is counted. One that runs out of steps may have up to 50 meV left. The size correction (after Kumagai and Oba) uses a static permittivity of 14 to 34 by axis. Of two sites it is on the one that is lowest at a charge of +1, by 0.67 eV in PBEsol. Its other charges were started only there, and on another site its levels may differ.", "VASP then ran DD-RSH-CAM on three of the defect's structures and on the perfect cell, with the atoms held. Those are the states that were stable in r²SCAN or might become so, with any other spin that lay lowest in PBEsol but that neither of the two could hold, and the hybrid hasn't tested any other charge. The valence-band top is the perfect cell's highest level, moved by r²SCAN's step from its k-point to the true top, and the gap of 4.1 eV is DD-RSH-CAM's by our DFT code. These values leave out spin–orbit coupling, which narrows the ground state's gap by 0.44 eV. DD-RSH-CAM's share of exact exchange falls from 100% at short range to 19% at long range, which is the inverse of the crystal's electronic permittivity, and is half way between at 0.4 Å.", "As the Fermi level rises through the gap, the defect's charge goes from +1 to −1. (+1/−1) lies 2.53 eV above the valence-band top and 1.57 eV below the conduction-band bottom. It takes more than one electron at once (negative U), and there the charge 0 lies 0.40 eV higher.", "Counting from the valence-band top, the study from r²SCAN's energies, in HSE06's gap of 3.3 eV, has (+1/−1) at 2.14 eV. That puts (+1/−1) 1.16 eV below HSE06's conduction-band bottom.", "At a charge of +1, it has 5 O at 1.74 to 2.15 Å, where At had 4 O at 1.91 to 2.28 Å. At a charge of −1, it has 5 O at 1.75 to 2.13 Å, where At had 4 O at 1.91 to 2.28 Å, and lies 0.3 Å off the site, and one O atom has moved 1.1 Å off its site.", "At a charge of 0, DD-RSH-CAM leaves a force of 1.2 eV/Å, net of any in the perfect cell, on an atom of a localised state that misses being stable by 0.40 eV, so that state might gain up to some tenths of an eV by relaxing."]}, "run_times": {"this_property": ["Our DFT code, r²SCAN DFPT permittivity and Born charges with their ground state (17 atoms, 72 k-points, 384-point k-mesh for the field's response in a reduced basis): 5.1 min on 16 vCPUs (AMD EPYC).", "Our DFT code, RPA@r²SCAN dielectric matrix at one q-point with its ground state (17 atoms, 2 k-points, 1,032 empty bands, 150 eV screening cutoff): 21 s on 16 vCPUs (Intel Xeon).", "Our DFT code, DD-RSH-CAM single point (17 atoms, 40 k-points): 2.3 min on 16 vCPUs (Intel Xeon).", "Our DFT code, DD-RSH-CAM's screened stand-in single point with band energies (17 atoms, 40 k-points, bands at 2 k-points): 96 s on 16 vCPUs (AMD EPYC).", "Our DFT code, r²SCAN single point (17 atoms, 40 k-points): 19 s on 4 vCPUs (Intel Xeon).", "Our DFT code, HSE06 single point with band energies (17 atoms, 40 k-points, bands at 2 k-points): 2.3 min on 16 vCPUs (Intel Xeon).", "Our DFT code, r²SCAN single point with band energies (17 atoms, 80 k-points, bands at 4 k-points): 17 s on 16 vCPUs (Intel Xeon).", "Our DFT code, r²SCAN DFPT Γ-point phonons, permittivity and Born charges with their ground state (17 atoms, 72 k-points, 384-point k-mesh for the field's response in a reduced basis): 45 min on 16 vCPUs (Intel Xeon).", "pydefect, finite-size charge corrections, 14 runs: 2 to 4 s each on 4 vCPUs, summing to 38 s.", "Its runs, timed or not, include those on the perfect crystal, and the semilocal search for the defect's structures."]}}